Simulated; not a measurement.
{"formula": "SrCuVTe3", "space_group": "P2_1/m", "property": "electric field gradients and quadrupole couplings", "method": {"name": "r²SCAN+rVV10", "program": "dft", "known_error": "In our tests on 74 crystals, none a known magnet or with a U, 83 quadrupole couplings lay typically 10% from the measured ones, but small ones can be far off, and in four salts with nearly degenerate d orbitals Fe's Mössbauer splittings were mostly 1.6 to 3 times too large."}, "notes": ["The gradients are for atoms at rest. Vzz is the tensor's principal value of largest size. A coupling is the size of eQVzz/h, for the isotope's tabulated quadrupole moment Q (Stone, IAEA, INDC(NDS)-0833, 2021). A site's number counts its element's sites in the structure's order.", "Spin–orbit coupling is left out, which can move the gradients at and beside Te. In our tests it moved some heavy elements' by next to nothing, and Bi's in Bi₂Se₃ by over half.", "The gradients are those of the magnetic state, whose order, uneven filling of the orbitals or slight distortion can give a site a gradient or an asymmetry that the structure's symmetry forbids. Where it makes a site's atoms differ, the largest is given. An NQR line leaves out the hyperfine field of that order, which would split it.", "The remaining notes are on the crystal's structure and ground state.", "r²SCAN+rVV10 can give a metal moments that are too large, or that the real one lacks, and can choose the wrong order."], "caution": "Some of these results are doubtful; see the notes after them.", "values": {"sites": {"Sr": {"Vzz_1e21_V_per_m2": 2.88, "asymmetry": 0.67, "isotope": "87Sr", "quadrupole_coupling_size_MHz": 21.3, "highest_NQR_line_MHz": 3.41}, "Cu": {"Vzz_1e21_V_per_m2": 1.27, "asymmetry": 0.51, "Vzz_axis": "at 70° to its shortest bond (to Te)", "isotope": "63Cu", "quadrupole_coupling_size_MHz": 6.78, "highest_NQR_line_MHz": 3.53}, "V": {"Vzz_1e21_V_per_m2": 2.09, "asymmetry": 0.85, "isotope": "51V", "quadrupole_coupling_size_MHz": 2.63, "highest_NQR_line_MHz": 0.52}, "Te1": {"Vzz_1e21_V_per_m2": 11.9, "asymmetry": 0.48}, "Te2": {"Vzz_1e21_V_per_m2": -5.82, "asymmetry": 0.63}, "Te3": {"Vzz_1e21_V_per_m2": -16.6, "asymmetry": 0.63}}}, "structure": {"cell": {"a": 8.366, "b": 4.171, "c": 9.553, "beta": 106.06}, "sites": [["Sr", "2e", 0.2076, 0.25, 0.2525], ["Cu", "2e", 0.0753, 0.25, 0.5828], ["V", "2e", 0.682, 0.25, 0.1638], ["Te", "2e", 0.106, 0.25, 0.8626], ["Te", "2e", 0.5497, 0.25, 0.8567], ["Te", "2e", 0.7513, 0.25, 0.4629]], "relaxed_in": "r²SCAN+rVV10", "starting_structure": "a calculated one from the Open Quantum Materials Database"}, "ground_state": {"method": "r²SCAN+rVV10", "program": "dft", "energy_above_hull_meV_per_atom": 69, "magnetic_order": "ferromagnetic"}, "notes_on_the_results": {"notes": ["By Löwdin's projections, Cu's d orbitals hold 9.80 electrons, and dxy + dx²−y² − (dxz + dyz)/2 − dz² is +0.03, with z along the axis of Vzz. These counts move charge from anions to cations, so they compare only between sites with like neighbours, and to about 0.03 electron. A positive imbalance makes Vzz more positive, but uneven p orbitals, which aren't counted, often outweigh it.", "At Sr, V, Te1, Te2 and Te3, a coarser mesh of k-points may change the gradient by up to a quarter, or by 0.04 × 10²¹ V/m² where it is small.", "Where the asymmetry is near 1, Vzz's sign and axis say little."]}, "run_times": {"this_property": ["r²SCAN+rVV10 single point with electric field gradients, 2 runs (12 atoms, spin-polarised): 90 s (280 k-points) and 2.4 min (600 k-points) on 16 vCPUs (AMD EPYC).", "r²SCAN+rVV10 single point (12 atoms, 280 k-points, spin-polarised): 1.7 min on 16 vCPUs (AMD EPYC).", "Together these used 90 vCPU-minutes."]}}